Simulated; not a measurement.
{"formula": "Tl4Ta2Se11", "space_group": "P-1", "property": "relaxed structure and formation energy", "method": {"name": "r²SCAN+rVV10", "program": "our DFT code"}, "notes": ["A learned potential took the relaxation's first steps, and DFT finished it. No distortion of lower symmetry was looked for, except any that an order of spins or orbitals brings, so the crystal may be unstable against one.", "The values with spin–orbit coupling rest on a further run, with no atom moved. All the others leave it out. In our tests on six compounds, our DFT code and VASP differed by 0.01 eV per atom on average in the coupling's effect on the formation energy.", "The hull is built from a list of measured and predicted phases of these elements, in the same method. Most of those were relaxed by a learned potential and then loosely by DFT, which in a few left the potential's cell as it was.", "In our tests the cohesive energies of 22 transition metals missed by 0.4 eV per atom on average, and a compound carries its elements' errors in proportion.", "Without spin–orbit coupling, which lowers free atoms of Tl, Pb, Bi and Po, the cohesive energy is too high.", "A label such as Tl1 counts that element's sites, in the structure's order.", "The formation energy is relative to hcp Tl, bcc Ta and trigonal Se.", "Our list of phases has no other structure of this formula, so none was compared.", "Without spin–orbit coupling, a narrow gap in r²SCAN+rVV10 of a compound of Sb, Te, Hg or Tl can be too wide as well as too narrow."], "structure": {"cell": {"a": 7.945, "b": 9.168, "c": 13.774, "alpha": 73.03, "beta": 89.31, "gamma": 85.92}, "sites": [["Tl", "2i", 0.0087, 0.2796, 0.3867], ["Tl", "2i", 0.256, 0.5888, 0.919], ["Tl", "2i", 0.2882, 0.0211, 0.9284], ["Tl", "2i", 0.4422, 0.2389, 0.5151], ["Ta", "2i", 0.1618, 0.8915, 0.3106], ["Ta", "2i", 0.3791, 0.6305, 0.1986], ["Se", "2i", 0.0497, 0.3107, 0.6186], ["Se", "2i", 0.0974, 0.5517, 0.1499], ["Se", "2i", 0.1061, 0.9237, 0.7461], ["Se", "2i", 0.1065, 0.8179, 0.128], ["Se", "2i", 0.1483, 0.1463, 0.1659], ["Se", "2i", 0.2289, 0.9624, 0.4615], ["Se", "2i", 0.2378, 0.5962, 0.3915], ["Se", "2i", 0.374, 0.5108, 0.6837], ["Se", "2i", 0.4483, 0.3378, 0.253], ["Se", "2i", 0.4739, 0.8696, 0.2507], ["Se", "2i", 0.4779, 0.2929, 0.9651]], "relaxed_in": "r²SCAN+rVV10", "before_relaxation": {"source": "a measured one from the Crystallography Open Database", "space_group": "P-1", "cell": {"a": 7.996, "b": 9.159, "c": 13.668, "alpha": 73.03, "beta": 89.21, "gamma": 85.72}, "sites": [["Tl", "2i", 0.0091, 0.2817, 0.3849], ["Tl", "2i", 0.2538, 0.585, 0.9173], ["Tl", "2i", 0.2869, 0.0263, 0.9291], ["Tl", "2i", 0.4439, 0.2392, 0.5178], ["Ta", "2i", 0.161, 0.8932, 0.3103], ["Ta", "2i", 0.3788, 0.6327, 0.1969], ["Se", "2i", 0.0477, 0.3105, 0.6192], ["Se", "2i", 0.099, 0.552, 0.1501], ["Se", "2i", 0.1059, 0.9231, 0.7472], ["Se", "2i", 0.1068, 0.8173, 0.1269], ["Se", "2i", 0.1471, 0.1491, 0.1656], ["Se", "2i", 0.228, 0.963, 0.4614], ["Se", "2i", 0.237, 0.5971, 0.3915], ["Se", "2i", 0.3743, 0.5072, 0.685], ["Se", "2i", 0.4506, 0.3396, 0.2537], ["Se", "2i", 0.4708, 0.8721, 0.2489], ["Se", "2i", 0.4819, 0.2932, 0.9678]]}}, "values": {"formation_energy_eV_per_atom": -0.562, "energy_above_hull_meV_per_atom": 0, "cohesive_energy_eV_per_atom": 3.84, "band_gap_eV": 1.2, "gap_is_direct": false, "least_direct_gap_eV": 1.25, "density_g_per_cm3": 7.11, "volume_Å3_per_atom": 28.15, "magnetic_order": "none", "formation_energy_with_spin_orbit_eV_per_atom": -0.527, "band_gap_with_spin_orbit_eV": 1.16, "least_direct_gap_with_spin_orbit_eV": 1.2, "dimensions_of_bonding": 3, "is_polar": false, "nearest_neighbours_Å": {"Se–Se": 2.37, "Ta–Se": 2.43, "Tl–Se": 3.04}, "neighbours": {"Tl1": "9 Se at 3.15 to 3.73 Å [2 more Se at 3.93 to 4.00 Å]", "Tl2": "7 Se at 3.04 to 3.62 Å [1 more Se at 3.86 Å]", "Tl3": "6 Se at 3.06 to 3.37 Å [1 more Se at 3.90 Å]", "Tl4": "8 Se at 3.05 to 3.51 Å [1 more Se at 3.88 Å]", "Ta1 and Ta2": "7 Se at 2.43 to 2.84 Å [distorted TaSe₇ pentagonal bipyramid]", "Se1, Se2, Se3 and Se8": "1 Se at 2.37 to 2.39 Å, 1 Ta at 2.55 to 2.60 Å (Se–Se–Ta 62 to 65°) and 3 Tl at 3.15 to 3.73 Å", "Se4": "1 Se at 2.38 Å, 2 Ta at 2.67 and 2.84 Å and 2 Tl at 3.23 and 3.37 Å", "Se5": "1 Se at 2.37 Å, 1 Ta at 2.59 Å (Se–Se–Ta 63°) and 1 Tl at 3.72 Å", "Se6 and Se11": "1 Ta at 2.43 to 2.45 Å and 4 Tl at 3.04 to 3.40 Å", "Se7": "1 Se at 2.37 Å, 2 Ta at 2.64 and 2.81 Å and 3 Tl (1 at 3.49, 1 at 3.51 and 1 at 3.55 Å)", "Se9": "1 Se at 2.39 Å, 1 Ta at 2.59 Å (Se–Se–Ta 62°) and 2 Tl at 3.28 and 3.46 Å", "Se10": "2 Ta at 2.62 and 2.66 Å (85° apart) and 2 Tl at 3.06 and 3.15 Å"}, "shortest_distances_of_other_pairs_Å": {"Ta–Ta": 3.55, "Tl–Tl": 3.84, "Tl–Ta": 3.88}, "lowest_mixture_of_other_formulas": [{"formula": "Tl3TaSe4", "space_group": "I-43m", "share_of_atoms": 0.627, "formation_energy_eV_per_atom": -0.677, "structure_is_from": "the Materials Project"}, {"formula": "Se", "share_of_atoms": 0.216}, {"formula": "TaSe3", "space_group": "P2_1/m", "share_of_atoms": 0.157, "formation_energy_eV_per_atom": -0.762, "structure_is_from": "the Materials Project"}], "energy_above_that_mixture_meV_per_atom": -18}, "measured": ["Measured at an unlisted temperature: a = 7.996 Å, b = 9.159 Å, c = 13.668 Å, α = 73.03°, β = 89.21° and γ = 85.72° (Teske et al., Zeitschrift für anorganische und allgemeine Chemie 628, 2651, 2002; COD 1535388). The relaxed volume is 0.3% larger. In the measured cell, the relaxed fractional coordinates put every atom within 0.06 Å of its measured place.", "Measured: volume 28.08 Å³/atom (diffraction)."], "notes_on_the_results": {"notes": ["Through its 6 to 9 Se, each Tl shares faces with 0 to 2 Tl and 0 to 2 Ta, edges with 3 to 4 Tl and 1 to 3 Ta, and corners with 4 to 6 Tl and 1 to 3 Ta. Through its 7 Se, Ta1 shares faces with 2 Tl and 1 Ta, edges with 3 Tl, and corners with 6 Tl. Through its 7 Se, Ta2 shares faces with 2 Tl and 1 Ta, edges with 5 Tl, and corners with 3 Tl.", "The relaxed crystal is itself among the listed phases, one from the Materials Project, and the Materials Project or the COD lists a sample in its space group.", "No moments survive from a start with parallel spins.", "The band gap is indirect, from a point near k = (−0.06, 0.42, 0.29) to a point near k = (0.25, 0.55, 0.41). At their nearest, the two edges' k-points lie 0.21 Å⁻¹ apart. The least direct gap lies at a point near k = (−0.16, 0.44, 0.47). Here k is in the reciprocal axes of the conventional cell."], "on_the_method": {"known_error": "On compounds with a large volume per atom in our tests, it missed measured formation enthalpies by 0.06 eV per atom and volumes by 1.7% on average. Its competing phases and elements may have used any of our builds. Put on one zero, their energies agreed within 0.13 meV per atom in nine of ten, but about one magnetic run in fifty ended in another state."}}, "run_times": {"relaxation_and_ground_state": ["The learned potential PET-MAD, first guess at the structure, which DFT may not use (34 atoms): 17 s on 4 vCPUs (Intel Xeon).", "Our DFT code, r²SCAN+rVV10 single point, 2 runs (34 atoms): 9 s (8 k-points) and 25 s (12 k-points, spin-polarised) on 16 vCPUs (AMD EPYC).", "Our DFT code, r²SCAN+rVV10 relaxation, 2 runs (34 atoms): 29 s (48 k-points, 2 steps) and 62 s (12 k-points, 10 steps) on 16 vCPUs.", "Our DFT code, r²SCAN+rVV10 single point with band energies, 3 runs (34 atoms, 18 k-points): from 40 s (bands at 83 k-points) to 51 s (bands at 82 k-points) on 16 vCPUs, summing to 2.3 min.", "Our DFT code, r²SCAN+rVV10+SOC single point with band energies (34 atoms, 8 k-points, bands at 14 k-points): 58 s on 16 vCPUs (AMD EPYC).", "Together these used 86 vCPU-minutes."]}}